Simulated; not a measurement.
{"formula": "ScInS3", "space_group": "Cmc2_1", "property": "point defect", "of": {"defect": "Mg on In's site"}, "method": {"name": "r²SCAN+rVV10 supercell at one k-point, searched from several starting structures in PBEsol, corrected for its size, and set against HSE06's band edges", "program": "VASP 6.6.1, with our DFT code for the band edges and the permittivity, and pydefect 0.10.1 for the correction", "known_error": "Twenty-four acceptors' levels were 0.26 eV from measured ones on average, and mostly too deep, and localised holes were up to 0.8 eV too deep; formation energies were 0.5 eV off for Schottky and Frenkel pairs, nearly all in halides, and a like calculation of neutral oxygen vacancies was 0.8 eV off."}, "notes": ["Charges from +1 to −1 were calculated, in a supercell of 50 atoms whose images lie 10.0 Å apart. There, at one mean-value k-point, away from Γ, VASP relaxed ten defect structures with PBEsol, and then, with r²SCAN+rVV10, the best at each charge that the defect held. A relaxation stops, often at its first step in the second functional, once it is predicted to gain under 4 meV more in the first or 8 meV in the second, and that gain is counted. One that runs out of steps may have up to 50 meV left. The size correction (after Kumagai and Oba) uses a static permittivity of 7.9 to 15.0 by axis.", "The remaining notes are on the crystal's structure and ground state.", "The gap in r²SCAN+rVV10 is typically 20 to 30% too narrow, by our tests."], "caution": "Some of these results are doubtful; see the notes after them.", "structure": {"cell": {"a": 3.87, "b": 19.009, "c": 6.332}, "sites": [["Sc", "4a", 0, 0.1698, 0], ["In", "4a", 0, 0.3897, 0.0615], ["S", "4a", 0, 0.0602, 0.7466], ["S", "4a", 0, 0.2738, 0.2669], ["S", "4a", 0, 0.3924, 0.682]], "relaxed_in": "r²SCAN+rVV10", "starting_structure": "a calculated one from the Alexandria database"}, "values": {"host_band_gap_eV": 2.67, "stable_charges": [1, 0, -1], "transition_levels": [{"charges": "+1/0", "above_valence_band_eV": 0.1, "below_conduction_band_eV": 2.57}, {"charges": "0/-1", "above_valence_band_eV": 0.24, "below_conduction_band_eV": 2.43, "kind": "hole localised at the defect"}], "formation_energy_with_fermi_level_at_valence_band_top_eV": {"+1": 1.41, "0": 1.51, "-1": 1.75}, "formation_energy_with_fermi_level_in_mid_gap_eV": 0.41, "growth_for_these_energies": {"favours_the_defect": "most", "chemical_potentials_from_elements_at_0_K_eV": {"Mg": -3.52, "In": -1.93}, "in_equilibrium_with": ["the phases into which the crystal would decompose, in its place", "elemental S", "solid In₂S₃ from the Materials Project", "solid MgIn₂S₄ from the Materials Project"]}, "unpaired_electrons": {"+1": 0, "0": 1, "-1": 0}, "capture_of_a_carrier": {"charge_before": 0, "captures": "electron", "zero_phonon_line_eV": 2.43, "relaxation_energy_eV": 0.49, "mean_phonon_energy_meV": 32, "huang_rhys_factor": 15.6, "classical_barrier_to_nonradiative_capture_eV": 1.91, "emission_peak_if_radiative_eV": 1.94, "emission_width_at_300_K_eV": 0.4}}, "ground_state": {"method": "r²SCAN+rVV10", "program": "our DFT code", "energy_above_hull_meV_per_atom": 52, "magnetic_order": "none"}, "notes_on_the_results": {"notes": ["Aligned by the mean electrostatic potential, HSE06's valence-band top lies 0.35 eV below r²SCAN+rVV10's, and its conduction-band bottom 0.33 eV above r²SCAN+rVV10's, whose gap is 2.00 eV with the supercell's settings. Unless it is said below, a deep level stays put while those edges move, so its depth changes by that edge's shift.", "At the level (0/−1) the hole is localised on a single S (one with 1 Mg and 2 Sc neighbours). Its energy is taken from the orbital that it empties, in the distorted cell with that orbital filled, since r²SCAN would spread it out, and moves with the valence-band top from r²SCAN to HSE06.", "At a charge of −1, it has 4 S at 2.36 to 2.51 Å, where In had 4 S at 2.40 to 2.56 Å. At a charge of +1, it has 4 S at 2.37 to 2.51 Å, where In had 4 S at 2.40 to 2.56 Å, and one S atom has moved 1.0 Å off its site, and two S have formed a bond of 2.13 Å. At a charge of 0 the defect has the localised hole. 58% of its orbital is on one S. The S's bond to Mg, of 2.36 Å, lengthens by 0.06 Å, and its 2 bonds to Sc, of 2.48 Å, lengthen by 0.13 Å. The S moves 0.19 Å relative to those neighbours.", "These energies put the crystal 52 meV per atom above its competing phases of other formulas, so it is taken as level with them, which narrows the chemical potentials' range or fixes them.", "At a charge of 0 the defect can capture an electron from the conduction-band bottom, which frees 2.43 eV. The atoms then move, by 3.1 amu^½ Å in mass-weighted distance, and give 0.49 eV to phonons, so the emission peaks at 1.94 eV. Of that relaxation, 0.14 eV is the correction for the cell's size, mostly for the ions' polarisation beyond it. The motion and its forces are only those within the cell. By the forces that set off that motion, the phonons' mean energy is 32 meV, and so the Huang–Rhys factor is 16. That makes the band 0.29 eV wide at half its height in the cold, and 0.40 eV at 300 K. The two states' parabolas cross 1.9 eV up, which is the classical barrier to capture without light. Any error in HSE06's gap passes into these energies. Stiff modes rule the phonons' mean energy, so the Huang–Rhys factor is a lower bound. In our tests in GaN, this method's emission peaks were 0.15 to 0.9 eV too low.", "With the Fermi level less than 0.92 eV below the conduction-band bottom its energy is below zero, so it would form until it had pushed the Fermi level back. No growth is in equilibrium with so unstable a crystal. Its own atoms' chemical potentials are on average 0.05 eV higher than those that are used, and one element's may be many times that, which would shift the formation energies, but not the levels.", "The level (+1/0) lies so near the valence-band top that the charge +1 may not be stable. The charge 0 is stable by only 0.07 eV, which is within this method's error, so it may not be stable at all. This Mg has no valence electron left to give once the defect's charge is −1, so at +1 the further holes are on the host's atoms. Only the nearest neighbours are listed, so longer bonds may be left out. HSE06 often makes so wide a gap too narrow, by a few tenths of an eV or, in the widest, by over 2 eV, so levels may lie further from one edge or both than is given, and one just inside the true gap may be missed. The edges' error also passes into the formation energies of charged states, and of those with a shallow or localised carrier."]}, "run_times": {"this_property": ["Our DFT code, r²SCAN single point, 2 runs (10 atoms): 6 s (36 k-points) and 12 s (200 k-points) on 4 vCPUs (AMD EPYC).", "Our DFT code, r²SCAN single point with band energies, 2 runs (10 atoms, 36 k-points): 6 s (bands at 14 k-points) and 23 s (bands at 62 k-points) on 4 vCPUs (AMD EPYC).", "Our DFT code, HSE06 single point with band energies (10 atoms, 36 k-points, bands at 1 k-point): 43 s on 16 vCPUs (AMD EPYC).", "Our DFT code, r²SCAN single point with band energies (10 atoms, 135 k-points, bands at 4 k-points): 14 s on 4 vCPUs (AMD EPYC).", "Our DFT code, r²SCAN DFPT Γ-point phonons, permittivity and Born charges with their ground state (10 atoms, 60 k-points, further k-points of its own for the field's response): 54 s on 16 vCPUs (AMD EPYC).", "pydefect, finite-size charge corrections, 17 runs: 2 to 5 s each on 4 vCPUs (AMD EPYC), summing to 50 s.", "Its runs, timed or not, include those on the perfect crystal, and any on an element, but not those behind its hull of competing phases."]}}